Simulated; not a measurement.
{"formula": "SrPtAs", "space_group": "P6_3/mmc", "property": "optical response and colour of a metal", "method": {"name": "r²SCAN", "program": "dft", "known_error": "In our tests on 21 metals, its reflectance near 633 nm missed the measured one by 4 percentage points in the median, but by 19 to 28 in copper, TiN and AuAl₂, and in an earlier test by 38 in VN."}, "notes": ["The spectrum is that of independent particles, without local fields or spin–orbit coupling. The free electrons' damping isn't calculated, but taken as 0.1 eV. The transitions between bands are smeared by 0.1 eV, and their lifetimes, which would smooth peaks and dips, are left out.", "The lowest plasmon is taken as the first energy at which ε₁ rises through zero with an ε₂ under 2, or under 5 if that zero is sharp. The strongest peak of energy loss can lie far higher.", "The remaining notes are on the crystal's structure and ground state.", "A real form can lie above another if it is made at high pressure or temperature. DFT can also misrank two forms, as r²SCAN puts rutile above anatase, and hcp Co above bcc."], "structure": {"cell": {"a": 4.264, "c": 9.022}, "sites": [["Sr", "2a", 0, 0, 0], ["Pt", "2c", "1/3", "2/3", 0.25], ["As", "2d", "1/3", "2/3", 0.75]], "relaxed_in": "r²SCAN", "starting_structure": "a calculated one from the Materials Project"}, "values": {"unscreened_plasma_energy_of_free_electrons_eV": 4.79, "least_unscreened_plasma_energy_over_polarisations_eV": 1.41, "polarisation_of_plasmon_and_onset": "across c", "lowest_plasmon_eV": 3.34, "interband_onset_eV": null, "width_of_clear_window_above_plasmon_eV": 0.0, "reflectance_percent": {"450 nm": 30, "550 nm": 55, "633 nm": 61, "650 nm": 61}, "permittivity_at_633_nm": {"ε1": -7.3, "ε2": 7.4}, "interband_ε2": {"0.5 eV": 1.0, "0.75 eV": 0.6, "1 eV": 1.9, "1.25 eV": 15, "1.5 eV": 30, "2 eV": 6.3, "3 eV": 5.0, "5 eV": 5.4}, "plasmonic_quality_−ε1/ε2_at_633_nm": 0.98, "colour_CIELAB": {"L*": 79, "a*": 0, "b*": 26, "C*": 26}, "sunlight_absorbed_by_an_opaque_piece_percent": 49, "daylight_through_a_10_nm_film_percent": 50, "width_of_hyperbolic_range_eV": 0.77, "absorption_of_a_small_sphere_in_water_um2_per_um3": {"400 to 700 nm": 28, "700 to 1350 nm": 4.6}, "mean_interband_ε2_from_800_to_2500_nm": 9.4}, "ground_state": {"method": "r²SCAN", "program": "dft", "energy_above_hull_meV_per_atom": 15, "magnetic_order": "none"}, "notes_on_the_results": {"notes": ["A reflectance is a flat surface's at normal incidence, and the colour is that of its mirror reflection in daylight. They and ε are means over polarisations. The film is free-standing, and the sunlight is AM1.5G. The sphere is far smaller than the wavelength, and a value for a range is a mean over photon energy.", "The crystal is so anisotropic that the film is calculated from the whole tensor of ε, and not from its mean. The film's value is the daylight that passes through flat grains which are much wider than the wavelength, averaged over all their orientations, for unpolarised light that falls face on. A single crystal 10 nm thick would pass 43 to 58%, depending on its orientation. A film whose grains are far smaller than its thickness would pass 51%, by Bruggeman's effective medium. We haven't tested either model of the grains against a measured film, and grains of a size between them can give a value outside both.", "The free electrons' plasma energy is 4.79 eV (5.8 across c and 1.4 along c). The plasmon is given for light polarised across c, where the crystal conducts best. That polarisation's ε₁ first rises through zero at 1.07 eV, but with an ε₂ of 7.4 that is too damped to count as a plasmon. The lowest zero that is sharp, or has little loss, is the plasmon at 3.34 eV. By axis, the lowest plasmons are: 3.34 eV (a zero at 1.07 eV is too damped) across c and none under 8 eV (a zero at 0.45 eV is too damped) along c.", "Up to 8 eV, the mean ε₂ of the transitions between bands has local peaks of 31 at 1.4 eV, 5.2 at 2.9 eV and 8.4 at 4.4 eV. For light polarised across c, the ε₂ of the transitions between bands is already over 1 at 0.3 eV, the lowest energy that is looked at, so no onset is given. But it falls under 1 higher up. Counting only energies below 5 eV, it stays there longest from 0.54 eV, and that stretch ends at 0.83 eV. It is over 1 at the plasmon, so no clear window, in which it would stay under 1, opens there.", "At 633 nm, by axis, ε is −14 + 8.6i across c and 6.9 + 5.1i along c. Depending on the polarisation, it reflects 78% across c and 27% along c, a contrast of 51 points.", "Between 0.5 and 5 eV, a small sphere of it in water absorbs with its most prominent peak at 2.45 eV, where its cross-section for each volume is 51 μm² per μm³ and ε is −3.5 + 3.6i for the polarisation that absorbs most. The sphere's plasmon needs ε₁ near −3.5 and a small ε₂.", "From 1.67 eV to 2.44 eV the crystal is hyperbolic: ε₁ is negative for one polarisation and positive for another, and in both larger in size than ε₂. The loss matters least at 2.30 eV, where ε is −5.9 + 4.0i across c and 6.3 + 4.2i along c. Its lower end is set by the negative ε₁, where ε is −22 + 23i across c. Its upper end is set by the negative ε₁, where ε is −3.5 + 3.6i across c. The next widest such range is from 0.50 to 1.01 eV.", "The remaining notes are on the crystal's structure and ground state.", "The crystal lies 15 meV per atom above another structure of this formula, one from Alexandria in space group I4_1md."]}, "run_times": {"this_property": ["r²SCAN single point with independent-particle optics (6 atoms, 500 k-points, 61 empty bands): 3.5 min on 4 vCPUs (AMD EPYC)."]}}